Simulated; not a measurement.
{"step": "CH3NH* → CH2NH* + H*", "face": "D0₂₃-ZrAl₃(110)", "about": "Part of a network of reactions for the thermal atomic layer deposition of ZrAl3 on itself. The slab was cut from the crystal at rev-vdW-DF2's lattice (a = 4.007, c = 17.296 Å), and is 8.6 Å thick, with its lowest 57% of atoms held and Al outermost. In rev-vdW-DF2 it had the lowest surface energy of 26 endings of 5 low-index faces that aren't polar, each in its smallest cell, at chemical potentials midway between those of the film's equilibria with its two neighbouring solids. In rev-vdW-DF2's tests of this slab with Cl, CO and an adatom, a finer k-mesh than the energies' moved an energy of adsorption by up to 0.03 eV (1.9%), a wider cell (where the site was the same) by 0.01 eV (0.7%), and more held layers by 0.05 eV (3.6%), where the percentages are of those energies' mean size. The film is taken to be this form of the crystal, though it may grow in another, or be amorphous.", "method": "Plane-wave PAW DFT in our DFT code. rev-vdW-DF2 made the structures and vibrations, from starts that learned potentials proposed, and r²SCAN+rVV10, optB88-vdW and RPBE are single points on those structures. optB88-vdW is close kin to rev-vdW-DF2, so their agreement shows little, and RPBE has no dispersion, so it binds large fragments too weakly. A star marks what is adsorbed. Each fragment is alone in its cell on a clean face, where a film that grows is crowded and rough. Energies are electronic, with no zero-point energy unless they say so. The slab is Al66Zr18, with its lowest 48 atoms held, in a cell of 1.47 nm² by 25 Å, with a dipole correction. Its k-mesh is 2×2 shifted for structures and 3×3 shifted for energies, which are extrapolated from a Gaussian smearing of 0.2 eV. Each energy had a search for lower electronic states. rev-vdW-DF2's also tested for a magnet, and the other methods have spin only where it found one. Wavenumbers are with the slab held still, so by the reduced mass the stretch of a bond to one of its atoms is too low, by up to about half where that atom is much the lighter. Reactants and products are each at their lowest found, and apart, from runs that aren't among those timed here. Atoms count as bonded within 1.22 times the sum of their covalent radii plus 0.1 Å, and hollows of different stacking aren't told apart.", "search": "The learned potential PET-MAD began 18 scans and 40 guesses with the bonds half made, and refined the lowest, which it also tried at 24 other places. Another learned potential climbed from 32 copies of the lowest tops. DFT tried 3 of the lowest paths, and a lower one may exist. Moves between sites and conformers are taken to be faster than the step. One calculator jumped between all these structures, which is the likely cause of any warning on its trajectory's energy.", "known_errors": ["Against 15 barriers of small molecules on Ru, Rh, Ir and NiAl, derived from measurements (three are those of functionals that match molecular beams, one of them RPBE), the mean absolute error was 0.41 eV (46% of the mean size) in rev-vdW-DF2, 0.50 (55%) in r²SCAN+rVV10, 0.35 (39%) in optB88-vdW and 0.16 (18%) in RPBE. On average rev-vdW-DF2 put the 7 from the gas 0.56 eV (77%) too low, the 5 splittings on the surface 0.29 eV (31%) too low and the 3 recombinations 0.28 eV (22%) too high. In rev-vdW-DF2, 29 differences between them of over 0.2 eV (0.87 on average) were 58% off, and 86% had the right sign. So rev-vdW-DF2 missed our pass mark (0.2 eV and 25%, with differences under 50% off and 85% right in sign). RPBE met it. Trends between faces are barely tested. No measured case had a halogen, a precursor or a large ligand, or was on Mo or a silicide.", "A random 162 steps were searched again on PET-MAD alone, about three times as hard and from another seed. In rev-vdW-DF2 its top was over 0.1 eV lower (about 14% of a typical barrier) in 24, and that much higher in 11. Only 10 of the lower ones were converged saddles that lead to the products, and those were at most 0.5 eV lower.", "As a test of the program alone, VASP made r²SCAN+rVV10 single points on the same structures for 1099 steps of smaller fragments without spin. Its barriers differed from our DFT code's by a mean 0.004 eV (0.6% of their mean size), and by at most 0.03."], "outcome": "The top is a saddle that was converged on DFT's forces, with a negative curvature along its mode. DFT relaxations from its two sides gave the structures before and after it. Those could stop at 0.05 eV/Å, so either may be a shelf and no true minimum.", "top_above_the_reactants_eV": {"r²SCAN+rVV10": 2.24, "optB88-vdW": 2.1, "RPBE": 2.31}, "reaction_energy_eV": {"rev-vdW-DF2": 0.93, "r²SCAN+rVV10": 1.03, "optB88-vdW": 0.91, "RPBE": 1.14, "range": "0.23 eV, 23% of their mean size (0.12 eV without RPBE)", "signs": "agree"}, "rates": {"about": "By transition-state theory, at kT/h over the highest in free energy of the top and the two sides, with no tunnelling, diffusion or count of equivalent paths. Where two fragments meet, a constant is per site, and is to be multiplied by both coverages. The adsorbate's atoms vibrate harmonically on a rigid slab, with imaginary modes and those under 50 cm⁻¹ raised to that, which understates the entropy of what is loosely bound.", "°C": [200, 300, 400], "forward": {"rev-vdW-DF2_zero_point_change_to_the_top_eV": -0.21, "rev-vdW-DF2_prefactor_over_the_top_at_300_°C_per_s": "2.7e+12", "log10_rate_constant_per_s": {"rev-vdW-DF2": [-7.2, -3.7, -1.3], "r²SCAN+rVV10": [-9.3, -5.4, -2.7], "optB88-vdW": [-7.7, -4.2, -1.6], "RPBE": [-9.9, -6.0, -3.2], "range": [2.7, 2.3, 1.9], "range_without_RPBE": [2.1, 1.7, 1.4]}}, "backward": {"rev-vdW-DF2_zero_point_change_to_the_top_eV": -0.04, "rev-vdW-DF2_prefactor_over_the_top_at_300_°C_per_s": "1.3e+13", "log10_rate_constant_per_s": {"rev-vdW-DF2": [1.6, 3.6, 5.1], "r²SCAN+rVV10": [0.6, 2.8, 4.4], "optB88-vdW": [0.8, 3.0, 4.5], "RPBE": [1.1, 3.2, 4.7], "range": [1.0, 0.8, 0.7], "range_without_RPBE": [1.0, 0.8, 0.7]}}}, "in_rev-vdW-DF2": {"apart": {"CH3NH*": "N to 2 Al", "CH2NH*": "C to 1 Al; N to 1 Al and 1 Zr", "H*": "H to 2 Al"}, "along_the_path": {"before": {"eV_against_the_top_on_the_structures_mesh": -1.52, "parting_C1–H3_Å": 1.1, "bonded": "N to 2 Al"}, "top": {"eV_against_the_top_on_the_structures_mesh": 0.0, "parting_C1–H3_Å": 1.66, "bonded": "C to 1 Zr; H to 1 Al and 1 Zr; N to 2 Al"}, "after": {"eV_against_the_top_on_the_structures_mesh": -0.39, "parting_C1–H3_Å": 2.47, "bonded": "C to 1 Zr; H to 2 Al and 1 Zr; N to 2 Al"}}, "at_the_top": {"bonds_to_the_slab_Å": {"C1–Zr(s)": [2.69], "H3–Al(s)": [1.83], "H3–Zr(s)": [1.96], "N5–Al(s)": [1.97, 1.98]}, "own_bonds_Å": {"C1–H2": 1.1, "C1–H4": 1.1, "C1–N5": 1.49, "N5–H6": 1.03}, "bader_charge_e": -1.81, "bader_charges_e": {"C1": 0.01, "H2": -0.01, "H3": -0.57, "H4": -0.01, "N5": -1.57, "H6": 0.34}, "work_function_eV": {"clean": 4.21, "with_it": 3.98}, "d_band_centre_of_the_bonded_atoms_when_clean_eV": 1.24, "largest_move_of_a_slab_atom_Å": 0.17, "wavenumbers_cm-1": "653i 179 191 295 364 394 460 725 859 931 1076 1164 1216 1427 1458 2893 2953 3208", "structure_Å": "C1 0.00 0.00 1.21; H2 0.40 0.77 1.90; H3 -0.37 1.39 0.37; H4 -0.96 -0.36 1.62; N5 0.99 -1.09 1.02; H6 1.38 -1.47 1.90; Zr(s) -0.56 0.49 -1.37; Al(s) -1.07 3.03 -0.01; Al(s) 2.20 -0.16 -0.23; Al(s) 0.08 -2.29 -0.24"}}, "run_times": ["a search for a fragment's poses with the learned potential PET-MAD (90 atoms): 184 s on 16 vCPUs (Intel Xeon).", "a search for a step's saddles with the learned potential PET-MAD (90 atoms): 1,068 s on 16 vCPUs (AMD EPYC).", "rev-vdW-DF2 search for a saddle and its ends in our DFT code, with the learned potential PET-MAD choosing the steps, 2 runs (90 atoms): 400 to 411 s each on 16 vCPUs (AMD EPYC, Intel Xeon).", "rev-vdW-DF2 relaxation of a slab in our DFT code (84 atoms): 34 s on 16 vCPUs (Intel Xeon).", "rev-vdW-DF2 single point on a slab in our DFT code, with a search for lower electronic states, 3 runs (84 to 90 atoms): 63 to 272 s each on 16 vCPUs (AMD EPYC, Intel Xeon).", "r²SCAN+rVV10 single point on a slab in our DFT code, with a search for lower electronic states, 2 runs (84 to 90 atoms): 99 to 249 s each on 16 vCPUs (AMD EPYC, Intel Xeon).", "optB88-vdW single point on a slab in our DFT code, with a search for lower electronic states, 2 runs (84 to 90 atoms): 33 to 56 s each on 16 vCPUs (AMD EPYC).", "RPBE single point on a slab in our DFT code, with a search for lower electronic states, 2 runs (84 to 90 atoms): 31 to 35 s each on 16 vCPUs (AMD EPYC).", "searches for saddles and their ends with a learned potential, and not DFT (90 atoms): 25 s on one shared H100.", "rev-vdW-DF2 force constants of an adsorbate by finite differences in our DFT code (90 atoms): 1,184 s on 16 vCPUs (Intel Xeon)."]}